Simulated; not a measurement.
{"formula": "BiCrO3", "space_group": "Pnma", "property": "band gap and magnetic moments under pressure", "method": {"name": "r²SCAN+U (U = 1 eV on Cr), from cells of slightly less and more volume with the shape and atoms relaxed, at 0 K", "program": "dft", "known_error": "In our tests of r²SCAN on nine mostly stiff crystals without moments, the gap's dE/d ln V was on average 1.0 eV from the measured one and its dE/dP 7 meV per GPa, though a soft crystal's error per GPa can be many times that, and those tests say nothing of a magnet's slopes."}, "notes": ["The slopes leave out spin–orbit coupling, which can change them.", "The remaining notes are on the crystal's structure and ground state.", "The measured crystal that matches it was made under high pressure, and may be only metastable at normal pressure.", "In our tests on oxides, the gap in r²SCAN with a U missed measured ones by 0.5 eV on average, and was about as often too wide as too narrow.", "With spin–orbit coupling a gap in r²SCAN+U is usually too narrow, so it needn't be nearer the real one than the gap without.", "r²SCAN+U can choose the wrong magnetic order, or give one to a crystal that really has none."], "values": {"gap_slope_with_pressure_meV_per_GPa": 8.6, "gap_slope_with_log_volume_eV": -1.63, "least_direct_gap_slope_with_log_volume_eV": 1.22, "log_moment_slope_with_log_volume": 0.25, "hydrostatic_bulk_modulus_GPa": 191}, "structure": {"cell": {"a": 5.574, "b": 7.741, "c": 5.404}, "sites": [["Bi", "4c", 0.0479, 0.25, 0.4921], ["Cr", "4a", 0, 0, 0], ["O", "4c", 0.4764, 0.25, 0.5879], ["O", "8d", 0.2033, 0.5425, 0.6999]], "relaxed_in": "r²SCAN+U (U = 1 eV on Cr)", "starting_structure": "a measured one from the Crystallography Open Database"}, "ground_state": {"method": "r²SCAN+U", "program": "dft", "energy_above_hull_meV_per_atom": 20, "band_gap_eV": 2.43, "band_gap_with_spin_orbit_eV": 1.95, "magnetic_order": "antiferromagnetic"}, "notes_on_the_results": {"notes": ["With 2% less and more volume (steps of 0.02 in ln V), and the shape and atoms relaxed, in the same magnetic order, the pressure changes by +3.98 and −3.65 GPa, which is a bulk modulus of 191 GPa. Each 1% of volume changes a by 0.38%, b by 0.32% and c by 0.29%.", "The r²SCAN+U gap changes by +31 meV when squeezed and by −34 meV when stretched, so dE/d ln V is −1.63 eV and dE/dP is 8.6 meV per GPa.", "The least direct gap changes by −26 meV when squeezed and by +23 meV when stretched, so its dE/d ln V is 1.22 eV and its dE/dP is −6.4 meV per GPa.", "The integral of the spin density's size, which is 0.60 μB per atom, changes by −0.49% when squeezed and by +0.50% when stretched, so d ln m/d ln V is 0.25."]}, "run_times": {"this_property": ["r²SCAN+U relaxation in a fixed cell, 6 runs (20 atoms, 180 k-points, spin-polarised): from 26 s (2 steps) to 49 s (5 steps) on 16 vCPUs (AMD EPYC), summing to 3.8 min.", "r²SCAN+U single point with band energies, 3 runs (20 atoms, 180 k-points, spin-polarised): from 24 s to 28 s (both of those: bands at 75 k-points) on 16 vCPUs (AMD EPYC), summing to 78 s.", "Together these used 82 vCPU-minutes."]}}